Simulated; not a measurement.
{"formula": "Sc5Ru4Pt", "space_group": "P4/mmm", "property": "Bader charges", "method": {"name": "r²SCAN, with Bader's analysis of the density", "program": "our DFT code", "known_error": "In our tests on over 100 crystals, our DFT code's and VASP's mean charges of an element differed by 0.01 e in the median, and by about 0.3 e at most, in perchlorates, where our DFT code's match a calculation with all the electrons."}, "notes": ["Sites are numbered by element in the order of the structure's list, and are given only where an element's atoms differ by 0.05 e or more.", "A Bader charge is not an oxidation state: in a salt it's usually smaller, and in an alloy it also counts how the atoms share the space.", "Our own script averages the atoms' charges, and gives any maximum of the density on a bond between two like atoms of a non-metal or metalloid to those atoms.", "Electrons between the atoms, as in an electride, count as an atom's unless the density has a maximum there.", "The values leave out spin–orbit coupling."], "structure": {"cell": {"a": 3.218, "c": 15.938}, "sites": [["Sc", "1a", 0, 0, 0], ["Sc", "2g", 0, 0, 0.1983], ["Sc", "2g", 0, 0, 0.3947], ["Ru", "2h", 0.5, 0.5, 0.1003], ["Ru", "2h", 0.5, 0.5, 0.3011], ["Pt", "1d", 0.5, 0.5, 0.5]], "relaxed_in": "r²SCAN", "starting_structure": "a calculated one from the Alexandria database"}, "values": {"mean_charges_e": {"Sc": 1.51, "Ru": -1.5, "Pt": -1.55}, "charges_of_unlike_sites_e": {"Sc1": 1.49, "Sc2": 1.49, "Sc3": 1.55}, "mean_basin_volumes_Å3": {"Sc": 10.0, "Ru": 22.7, "Pt": 24.2}}, "ground_state": {"method": "r²SCAN", "program": "our DFT code", "energy_above_hull_meV_per_atom": 17, "magnetic_order": "none"}, "run_times": {"this_property": ["Our DFT code, r²SCAN single point with Bader charges (10 atoms, 512 k-points): 23 s on 4 vCPUs (AMD EPYC)."]}}